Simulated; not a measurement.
{"film": "CuAl2", "face": "θ-CuAl₂(001)", "precursor": "Cu(hfac)2", "co_reactants": ["AlCl3", "H2"], "abbreviations": {"Hhfac": "hexafluoroacetylacetone (enol), C5H2O2F6", "hfac": "hexafluoroacetylacetonate, C5HO2F6"}, "about": "A calculated cycle of thermal atomic layer deposition (ALD), in growth on one face of the film itself, so it says nothing of nucleation on another material. Its values are calculated, and use a measurement only where they say so. The precursor and the process may never have been tried, and volatility wasn't calculated. * marks an adsorbed species, (g) a gas and (s) a solid. Formulas show which atoms are joined, and no multiple bonds.", "caveat": "In rev-vdW-DF2's tests of this slab with Cl, CO and an adatom, a finer k-mesh than the energies' moved an energy of adsorption by up to 0.07 eV (5.8%), a wider cell (where the site was the same) by 0.02 eV (1.8%), and more held layers by 0.10 eV (8.0%), where the percentages are of those energies' mean size. The film is taken to be this form of the crystal, though it may grow in another, or be amorphous.", "series": ["Thermal ALD on θ-CuAl₂(001) with AlCl3 and then H2, in which the metal's precursor changes", "Thermal ALD on θ-CuAl₂(001) from Cu(hfac)2, in which the co-reactant changes", "Thermal ALD from Cu(hfac)2 and AlCl3 and then H2, in which the film or its face changes"], "conditions": "Cu(hfac)2 at 10 Pa for 2 s, then AlCl3 at 100 Pa for 10 s, then H2 at 100 Pa for 10 s, each followed by 5 s in vacuum. Single AlCl3 units are in equilibrium with larger molecules, which are taken to land as such units with no barrier.", "method": {"slab": "The slab was cut from the crystal at rev-vdW-DF2's lattice (a = 6.044, c = 4.870 Å), and is 7.1 Å thick, with its lowest 55% of atoms held and Al outermost. In rev-vdW-DF2 it had the lowest surface energy of 29 endings of 9 low-index faces that aren't polar, each in its smallest cell, at chemical potentials midway between those of the film's equilibria with its two neighbouring solids.", "dft": "Plane-wave PAW DFT in our DFT code. Each adsorbed fragment and each step was calculated alone on a slab about 11 to 14 Å wide. Learned potentials proposed poses and paths, and rev-vdW-DF2 gave the structures and the adsorbates' harmonic vibrations. r²SCAN+rVV10, optB88-vdW and RPBE are single points on those. optB88-vdW is close kin to rev-vdW-DF2, so their agreement shows little. RPBE has no dispersion, and can leave a molecule unbound on those structures, which acts as a false barrier to its landing, so its kinetics means little for bulky precursors.", "network": "The steps were listed by rule: the loss of each ligand, the scissions of small fragments, chosen transfers of H and of ligands, and the ways to volatile products. A step outside that list may be faster. A metal complex or silane that any of our cycles doses is taken only in the pose in which it lands, even where a step makes it on the face. Some have a form that is lower by 0.2 to about 2 eV, so such a step can be far too slow. A larger ligand breaks down only by the one or two routes that a rough search with the learned potential PET-MAD found easiest, and takes H in one order. That choice matters: for one Ru precursor, adding other cycles' carbon fragments cut the growth 7 to 600 times, and the precursor's own deposition thousands of times. The co-reactant by itself runs on all this cycle's steps, which depend on the precursor's ligands, so its own deposit, and whether growth counts as self-limited, can differ greatly between cycles on one face.", "rates": "Harmonic transition-state theory, on the adsorbates' own modes less a saddle's lowest, with those under 50 cm⁻¹ raised to that, and ideal gases with their full entropy. There's no tunnelling, and equivalent paths count once. Diffusion and a molecule's landing in its adsorbed state are assumed to have no barrier. An atom joins or leaves a solid, with no barrier, as a bare adatom. On a flat face a lone one usually lies well above the solid, so the last ligand may leave more easily at a real step or island. A metal atom can also do so with one of the face's O, as at a kink, and in a further run with one halogen. Either can give etching, which may or may not be real. Where DFT's layers of a compound film's own elements, or of Al or Zn, gather into islands, atoms also pass straight between those and the solids, which can speed etching as well as growth, though a step's values are a lone adatom's. Other atoms first have to leave theirs.", "simulation": "Our own mean-field rate equations, with 15 sites a nm² and nothing fitted to measurements, ran from the clean face for up to 100 cycles. Residues can go on building up for thousands, so even a growth that isn't marked as still changing may later fall, or stop. By-products never return, one with a metal, Si or B but no C or H leaves no faster than its vapour pressure in that functional allows (where it isn't also a reactant, and the calculated solids and 100 Pa of O2 can make it up; RPBE's is often many powers of ten above the others', and can give false etching), and the face keeps its structure. In a cycle, residues stay on top and block the face, and a solid that their chemical potentials favour is only noted. The precursor was also run by itself, on the steps that all its cycles on this face share, and once more with its metal's carbides, nitrides, oxides and phosphides free to grow and one atomic layer of the film within reach. Any carbon of its own can also become graphite, with no barrier, in a third such run, and in no other. In those three its own O, and its N except on a nitride, are crowded as its other fragments are. No other solid has a surface of its own, so the model can miss the growth of an oxide that ends a real window. The cycles ended sooner only where they repeated exactly, or were very slow to integrate. Any others are marked as still changing if their deposit varied by over 5% plus 0.005 atoms a nm² in the last 30, unless they swing. A swing's mean can depend on the time steps. The metal and each calculated compound of the film's two elements can grow, with no barrier to nucleation or to mixing, though a bare metal atom reaches a compound only through its pure solid, and one atomic layer of the earlier film can react in each cycle, or in the whole of a reactant's run by itself. Many windows rest on that depth. Bare foreign adatoms that are under 1e-20 a site name no solid, unless the face also holds islands of them, or bare carbon chains.", "crowding": "A fragment's binding weakens as in DFT's layers of it, or of one with the same two or more atoms other than H, and steeply beyond the densest, which a small cell can make too sharp for a large ligand. Any other, and NH3, is raised by the layer's spreading pressure times its van der Waals footprint, and if it's volatile by at most its binding. Any attraction in DFT's layers is left out, unless single atoms gather into islands. A gas with a calculated vapour pressure counts as volatile above 1e-4 Pa, a sharp switch that can itself start or stop the growth. Only this cycle's own layers lend their curves, so another cycle on this face may crowd the same fragment differently. A molecule that may lie on top of the layer takes almost no room, so one that evaporates slowly can pile up past a layer. A metal complex's saddle is raised as its reactants are, and any other by the mean of its two sides. There are no hydrogen bonds between unlike species, so NH3 and H2O are hindered too much. In 5678 of our rev-vdW-DF2 calculations of a fragment or a saddle in a layer of another, made after this rule was chosen, the mean rise was 0.52 eV, and 0.80 eV by this rule, whose mean error was 0.50 eV (77% of the rises' mean size). 40% of those layers were of O, CO, Cl or F, and 75% on pure metals. A full layer can jam, since a step's products need their whole size in it, which can give a false lack of growth. Growth can be very sensitive to those sizes: making one residue 7% smaller cut one cycle's a hundredfold, and giving fragments that differ only in H their own sizes, in place of one, moved some onsets by over 200 K, in several functionals alike. The model also assumes that H crowds only H, that bare metal atoms crowd only each other, that a co-reactant's own O, N, halogen, Si, B, Al or Zn species crowd only each other (but for O beside a halide or oxide precursor), and that all the rest crowd each other. In DFT's layers those groups do crowd each other. The assumption stands in for a real layer's defects and for reactions on top of it, so the groups' amounts can add up to more than a real face holds. One further run has a single group. Where a layer was calculated in two cells, and its lone fragment binds more strongly in the wider one than in the narrower, that gain is left out, as is any smaller repulsion."}, "checks_against_measurements": ["This model missed our pass mark against published processes (70% of each outcome right, and temperatures within 50 K, better than guessing their median and 75% in order). So did an earlier version, whose cases guided its changes. It ran at its own doses, on flat faces, and is fitted to no case, but wasn't built blind to any. Growth counted, self-limited or not, at any temperature that the paper tried, unless one foreign solid stayed favoured. The figures are rev-vdW-DF2's. Its new cases are too few for a pass. Of 6 processes that grew the metal, it grew it in 3, but all of those are just old cases with one more dose. In 6 that grew an oxide or a nitride, it grew no metal, but nothing else either. For 7 precursors, its temperatures of decomposition were a mean 219 K from the published ones (42% of the absolute temperature; +162 K with its sign), or 120 K (23%; +40 K) if their carbon can become graphite, against 85 K for guessing their median. Many of the published ones are only upper bounds, and one is disputed. On the old cases, which are no test of the changes, it grew the metal in 19 of the 24 that did (RPBE in 4, and rev-vdW-DF2 in 2 if every adsorbate crowds every other), and wrongly in 3 of the 11 that didn't. It was off by 78 K (16%; +58 K) in 18 lowest reported temperatures of growth, against 47 K for guessing, and by 267 K (50%; +255 K) in 8 of decomposition, or 126 K (24%; +37 K) with graphite, against 86 K. Temperatures outside 50 to 650 °C count as those ends, and without graphite 9 of the 15 precursors didn't decompose below 650 °C. Most of the processes that grew the metal burn the ligands of Ru, Rh or Ir, and none confirms the model's growth from a chloride, or of a silicide or an aluminide.", "Against the tabulated enthalpies of 26 whole reactions of 12 precursors (halides, carbonyls and RuO₄), for each molecule of precursor, the mean absolute error was 1.57 eV (47% of the mean size) in rev-vdW-DF2, 1.59 (47%) in r²SCAN+rVV10, 1.94 (57%) in optB88-vdW and 1.76 (52%) in RPBE. Every one was too far uphill in every method, so the methods' spread doesn't show this error. VASP repeated three of them in all but RPBE, and was a further 0.05 to 0.36 eV uphill (2% to 13% of the error). In rev-vdW-DF2, 93 differences between them of over 0.3 eV (5.1 on average) were 15% off, and 95% had the right sign. So rev-vdW-DF2 missed our pass mark (0.5 eV and 15%). For 3 that burn two precursors' ligands, the mean absolute error was 5.53 eV (8.9% of the mean size) in rev-vdW-DF2, 4.46 (7.1%) in r²SCAN+rVV10, 5.67 (9.1%) in optB88-vdW and 4.88 (7.8%) in RPBE. So rev-vdW-DF2 missed our pass mark (the same).", "Against 15 barriers of small molecules on Ru, Rh, Ir and NiAl, derived from measurements (three are those of functionals that match molecular beams, one of them RPBE), the mean absolute error was 0.41 eV (46% of the mean size) in rev-vdW-DF2, 0.50 (55%) in r²SCAN+rVV10, 0.35 (39%) in optB88-vdW and 0.16 (18%) in RPBE. On average rev-vdW-DF2 put the 7 from the gas 0.56 eV (77%) too low, the 5 splittings on the surface 0.29 eV (31%) too low and the 3 recombinations 0.28 eV (22%) too high. In rev-vdW-DF2, 29 differences between them of over 0.2 eV (0.87 on average) were 58% off, and 86% had the right sign. So rev-vdW-DF2 missed our pass mark (0.2 eV and 25%, with differences under 50% off and 85% right in sign). RPBE met it. Trends between faces are barely tested. No measured case had a halogen, a precursor or a large ligand, or was on Mo or a silicide.", "Against 9 binding energies of H, O and small molecules on Ru, Rh and Ir, derived from measurements, the mean absolute error was 0.33 eV (29% of the mean size) in rev-vdW-DF2, 0.49 (43%) in r²SCAN+rVV10, 0.33 (29%) in optB88-vdW and 0.29 (25%) in RPBE. In rev-vdW-DF2, all of them were too strong. RPBE's error is mostly that of NH₃ and two alkanes, which it binds too weakly or not at all. In rev-vdW-DF2, 7 differences between them of over 0.2 eV (0.61 on average) were 25% off, and 100% had the right sign. So rev-vdW-DF2 missed our pass mark (0.2 eV and 25%, with differences under 50% off and 85% right in sign). Trends between faces are barely tested. No measured case had a halogen, a precursor or a large ligand, or was on Mo or a compound."], "this_network": {"fragments": 92, "steps": {"with a saddle": 121, "with no saddle on their lowest proposed path": 2, "with an estimated top": 2, "dropped, since a fragment of theirs falls apart by itself": 3}, "layers": 16}, "how_steps_are_given": "Each functional's list is the reaction energy and the barrier (electronic, in eV), and log10 of the rate constant per second at 200, 300 and 400 °C. All are for the bare face, and count from reactants that lie apart, so crowding changes them. A rate is the constant times each reactant's coverage, and a landing's is for one site at its dose's pressure. The bonds and the prefactor are rev-vdW-DF2's, and the prefactor goes with the electronic barrier at 300 °C. The lists of fastest steps rank only scissions, chosen transfers and desorption, and not additions or most other reverse steps, which may be faster.", "cycle": {"simulation": "rev-vdW-DF2's at 400 °C", "outcome": "no growth of CuAl2", "route": "A closed route for one unit of film, which doesn't run at any useful rate. It's pieced together from the commonest steps in any of that simulation's cycles, with a preference for taking up a co-reactant and for ordinary by-products.", "net": {"reaction": "Cu(hfac)2(g) + 2 [AlCl3]2(g) + 4 H2(g) → CuAl2(s) + 2 Al(hfac)Cl2(g) + 8 HCl(g)", "electronic energy, and free energy at 200, 300 and 400 °C with each gas at 1 bar, in eV": {"rev-vdW-DF2": [5.08, 2.86, 2.4, 1.95], "r²SCAN+rVV10": [5.71, 3.49, 3.04, 2.59], "optB88-vdW": [5.76, 3.54, 3.09, 2.64], "RPBE": [4.68, 2.46, 2.0, 1.55]}, "agreement": "The functionals agree on the sign at 300 °C, where they differ by up to 1.09 eV, or 41% of its mean size.", "by_other_methods": {"about": "Enthalpy at 298 K, partly from measurement. The gases and the solid's free atoms are in each method, in Gaussians, with rev-vdW-DF2's vibrations. The atoms condense by their elements' measured enthalpies of sublimation (CRC Handbook, 2000), and a compound forms from its elements in rev-vdW-DF2. It has no spin–orbit coupling, whose lowering of a heavy atom would put deposition further downhill. No rate or simulation uses it. Against the tabulated enthalpies of 12 reductions of gaseous halides and oxides by H₂, the mean absolute error was 0.46 eV (20% of the mean size) in ωB97M-V, 0.55 (23%) in ωB97M(2) and 0.35 (15%) in CCSD(T). So ωB97M-V missed our pass mark (0.5 eV and 15%). On the 26 reactions by which the slabs' methods were checked, the mean absolute error was 0.72 eV (21% of the mean size) in ωB97M-V, 0.85 (25%) in ωB97M(2) and 0.32 (9.4%) in CCSD(T). On the 3 that burn ligands, the mean absolute error was 1.68 eV (2.7% of the mean size) in ωB97M-V, 1.68 (2.7%) in ωB97M(2) and 0.32 (2.1%) in CCSD(T) (on the 1 that gave a value). No scored case had Rh or Ir.", "enthalpy_at_25_°C_eV": {"ωB97M-V": 5.66, "ωB97M(2)": 5.44}}}, "doses": [{"dose": "Cu(hfac)2", "sum": "CuAl2(s) + Cu(hfac)2(g) → 2 Cu(s) + 2 Al(hfac)*", "steps": [{"step": "Cu(hfac)2(g) → Cu(hfac)2*", "rev-vdW-DF2": [-6.16, 0.0, 3.6, 3.5, 3.5], "r²SCAN+rVV10": [-6.5, 0.0, 3.6, 3.5, 3.5], "optB88-vdW": [-6.59, 0.0, 3.6, 3.5, 3.5], "RPBE": [-3.28, 0.0, 3.6, 3.5, 3.5]}, {"step": "Cu(hfac)2* → Cu(hfac)* + hfac*, with no saddle by assumption", "note": "Many starts of Cu(hfac)2* fell apart as they relaxed on the learned potential PET-MAD, so the simulation lets it split and rejoin with no saddle, beside any path that has one. DFT didn't test that.", "reaction_energy_eV": {"rev-vdW-DF2": -1.25, "r²SCAN+rVV10": -0.97, "optB88-vdW": -1.3, "RPBE": -1.08}}, {"step": "Cu(hfac)* → Cu* + hfac*", "rev-vdW-DF2": [-0.27, 0.31, 8.9, 9.4, 9.8], "r²SCAN+rVV10": [-0.16, 0.53, 6.6, 7.5, 8.2], "optB88-vdW": [-0.4, 0.19, 10.2, 10.5, 10.7], "RPBE": [-0.18, 8.4, 9.0, 9.4], "bonds_at_the_saddle": "Cu–F 2.71 Å", "log10_prefactor": 12.2}, {"step": "Cu* → Cu(s)", "reaction_energy_eV": {"rev-vdW-DF2": -0.4, "r²SCAN+rVV10": -0.4, "RPBE": -0.32}}, {"step": "1/2 CuAl2(s) → 1/2 Cu(s) + Al*", "times": "2", "reaction_energy_eV": {"rev-vdW-DF2": 0.31, "r²SCAN+rVV10": 0.4, "optB88-vdW": 0.26, "RPBE": 0.27}}, {"step": "Al* + hfac* → Al(hfac)*", "times": "2", "rev-vdW-DF2": [0.67, 0.75, 4.9, 6.4, 7.5], "r²SCAN+rVV10": [0.45, 0.75, 4.9, 6.4, 7.5], "optB88-vdW": [0.78, 0.83, 4.1, 5.7, 6.9], "RPBE": [0.7, 0.77, 4.8, 6.3, 7.3], "bonds_at_the_saddle": "Al–O 2.70 Å", "log10_prefactor": 13.0}]}, {"dose": "AlCl3", "sum": "2 Cu(s) + 2 Al(hfac)* + 2 [AlCl3]2(g) → 2 CuAl2(s) + 2 Al(hfac)Cl2(g) + 8 Cl*", "steps": [{"step": "[AlCl3]2(g) → 2 AlCl3*", "times": "2", "rev-vdW-DF2": [-2.4, 0.0, 4.6, 3.9, 2.5], "r²SCAN+rVV10": [-2.17, 0.0, 4.7, 4.5, 3.7], "optB88-vdW": [-2.55, 0.0, 4.7, 4.1, 2.8], "RPBE": [-1.34, 0.0, 2.6, 1.1, 0.0]}, {"step": "AlCl3* → AlCl2* + Cl*", "times": "4", "rev-vdW-DF2": [0.07, 0.28, 10.0, 10.5, 10.9], "r²SCAN+rVV10": [0.07, 0.33, 9.4, 10.0, 10.5], "optB88-vdW": [0.01, 0.28, 10.0, 10.5, 10.8], "RPBE": [0.0, 0.26, 10.2, 10.7, 11.0], "bonds_at_the_saddle": "Al–Cl 3.22 Å", "log10_prefactor": 13.0}, {"step": "AlCl2* → AlCl* + Cl*", "times": "4", "rev-vdW-DF2": [0.21, 0.42, 8.5, 9.3, 9.9], "r²SCAN+rVV10": [0.35, 0.57, 6.9, 8.0, 8.7], "optB88-vdW": [0.29, 0.45, 8.3, 9.1, 9.7], "RPBE": [0.28, 0.35, 9.3, 9.9, 10.4], "bonds_at_the_saddle": "Al–Cl 3.20 Å", "log10_prefactor": 13.0}, {"step": "AlCl* → Al* + Cl*", "times": "4", "rev-vdW-DF2": [-0.26, 0.14, 10.9, 11.1, 11.3], "r²SCAN+rVV10": [-0.25, 0.22, 10.0, 10.4, 10.7], "optB88-vdW": [-0.29, 0.11, 11.2, 11.4, 11.6], "RPBE": [-0.35, 0.1, 11.4, 11.5, 11.7], "bonds_at_the_saddle": "Al–Cl 3.68 Å", "log10_prefactor": 12.4}, {"step": "Al(hfac)* + Cl* → Al(hfac)Cl*", "times": "2", "rev-vdW-DF2": [-0.71, 0.1, 11.3, 11.5, 11.6], "r²SCAN+rVV10": [-0.77, 0.33, 8.9, 9.5, 9.9], "optB88-vdW": [-0.75, 0.02, 12.1, 12.1, 12.2], "RPBE": [-0.81, 0.0, 13.0, 13.1, 13.1], "bonds_at_the_saddle": "Al–Cl 3.49 Å", "log10_prefactor": 12.4}, {"step": "Al(hfac)Cl* + Cl* → Al(hfac)Cl2*", "times": "2", "rev-vdW-DF2": [0.17, 0.53, 6.4, 7.4, 8.1], "r²SCAN+rVV10": [0.15, 0.35, 8.3, 9.0, 9.4], "optB88-vdW": [0.17, 0.59, 5.8, 6.9, 7.6], "RPBE": [0.35, 0.76, 4.0, 5.4, 6.4], "bonds_at_the_saddle": "Al–Cl 3.98 Å", "log10_prefactor": 12.1}, {"step": "Al(hfac)Cl2* → Al(hfac)Cl2(g)", "times": "2", "rev-vdW-DF2": [2.61, 2.61, -8.6, -3.8, -0.4], "r²SCAN+rVV10": [2.72, 2.72, -9.7, -4.7, -1.2], "optB88-vdW": [2.87, 2.87, -11.2, -6.0, -2.3], "RPBE": [0.77, 0.77, 11.0, 12.4, 13.1], "log10_prefactor": 19.2}, {"step": "2/3 Cu(s) + Al* → 1/3 Cu2Al3(s)", "times": "3", "reaction_energy_eV": {"rev-vdW-DF2": -0.34, "r²SCAN+rVV10": -0.48, "optB88-vdW": -0.31, "RPBE": -0.3}}, {"step": "Cu2Al3(s) + Al* → 2 CuAl2(s)", "reaction_energy_eV": {"rev-vdW-DF2": -0.22, "r²SCAN+rVV10": -0.17, "optB88-vdW": -0.11, "RPBE": -0.2}}]}, {"dose": "H2", "sum": "4 H2(g) + 8 Cl* → 8 HCl(g)", "steps": [{"step": "H2(g) → H2*", "times": "4", "rev-vdW-DF2": [-0.05, 0.0, 5.8, 5.7, 5.7], "r²SCAN+rVV10": [-0.05, 0.0, 5.8, 5.7, 5.7], "optB88-vdW": [-0.06, 0.0, 5.8, 5.7, 5.7], "RPBE": [0.01, 0.01, 5.8, 5.7, 5.7]}, {"step": "H2* → 2 H*", "times": "4", "rev-vdW-DF2": [-0.13, 0.63, 3.9, 4.9, 5.5], "r²SCAN+rVV10": [-0.1, 0.56, 4.7, 5.5, 6.0], "optB88-vdW": [-0.22, 0.68, 3.5, 4.5, 5.2], "RPBE": [-0.07, 0.73, 2.8, 4.0, 4.7], "bonds_at_the_saddle": "H–H 1.10 Å", "log10_prefactor": 10.4}, {"step": "Cl* + H* → HCl*", "times": "8", "rev-vdW-DF2": [1.48, 1.54, -3.3, -0.4, 1.6], "r²SCAN+rVV10": [1.49, 1.53, -3.1, -0.3, 1.6], "optB88-vdW": [1.62, 1.69, -4.8, -1.7, 0.5], "RPBE": [1.35, 1.51, -2.9, -0.1, 1.8], "bonds_at_the_saddle": "Cl–H 1.43 Å", "log10_prefactor": 13.1}, {"step": "HCl* → HCl(g)", "times": "8", "rev-vdW-DF2": [0.23, 0.23, 11.9, 12.2, 12.4], "r²SCAN+rVV10": [0.23, 0.23, 12.0, 12.3, 12.5], "optB88-vdW": [0.26, 0.26, 11.7, 12.0, 12.3], "RPBE": [0.06, 0.06, 13.0, 13.1, 13.1], "log10_prefactor": 14.3}]}]}, "competing_reactions": {"fastest_steps_of_each_reactant_and_ligand": {"Cu(hfac)2*": [{"step": "Cu(hfac)2* → Cu(hfac)* + hfac*, with no saddle by assumption", "values": "as above"}, {"step": "Cu(hfac)2* → Cu(hfac)* + hfac*", "rev-vdW-DF2": [-1.25, 8.5, 9.1, 9.6], "r²SCAN+rVV10": [-0.97, 0.54, 6.5, 7.5, 8.2], "optB88-vdW": [-1.3, 0.29, 9.2, 9.7, 10.1], "RPBE": [-1.08, 0.29, 9.2, 9.7, 10.1], "bonds_at_the_saddle": "Cu–O 2.83 Å", "log10_prefactor": 12.2}, {"step": "Cu(hfac)2* + H* → Cu(hfac)* + Hhfac*", "rev-vdW-DF2": [-0.64, 1.21, 0.0, 2.2, 3.8], "r²SCAN+rVV10": [-0.55, 1.15, 0.6, 2.7, 4.2], "optB88-vdW": [-0.54, 1.36, -1.6, 0.8, 2.6], "RPBE": [-0.51, 1.25, -0.4, 1.8, 3.4], "bonds_at_the_saddle": "Cu–O 2.63 Å, O–H 1.22 Å", "log10_prefactor": 12.8}, {"step": "Cu(hfac)2* → Cu(hfac)2(g)", "rev-vdW-DF2": [6.16, 6.16, -45.8, -34.4, -26.3], "r²SCAN+rVV10": [6.5, 6.5, -49.5, -37.4, -28.9], "optB88-vdW": [6.59, 6.59, -50.5, -38.2, -29.6], "RPBE": [3.28, 3.28, -15.1, -9.0, -4.8], "log10_prefactor": 19.8}], "AlCl3*": [{"step": "AlCl3* → AlCl2* + Cl*", "values": "as above"}, {"step": "AlCl3* → AlCl3(g)", "rev-vdW-DF2": [1.83, 1.83, -2.4, 0.8, 3.0], "r²SCAN+rVV10": [1.8, 1.8, -2.2, 1.0, 3.2], "optB88-vdW": [1.92, 1.92, -3.5, -0.1, 2.3], "RPBE": [1.13, 1.13, 5.0, 6.9, 8.2], "log10_prefactor": 16.9}], "H2*": [{"step": "H2* → H2(g)", "rev-vdW-DF2": [0.05, 0.05, 11.3, 11.2, 11.2], "r²SCAN+rVV10": [0.05, 0.05, 11.3, 11.3, 11.2], "optB88-vdW": [0.06, 0.06, 11.2, 11.1, 11.1], "RPBE": [-0.01, 0.0, 12.0, 11.8, 11.6], "log10_prefactor": 11.7}, {"step": "H2* → 2 H*", "values": "as above"}], "hfac*": [{"step": "hfac* → CF3CCHC(CF3)O* + O*", "rev-vdW-DF2": [-1.23, 0.22, 10.9, 11.3, 11.6], "r²SCAN+rVV10": [-1.44, 0.23, 10.7, 11.1, 11.5], "optB88-vdW": [-1.3, 0.18, 11.3, 11.6, 11.9], "RPBE": [-1.35, 0.21, 11.0, 11.4, 11.6], "bonds_at_the_saddle": "C–O 1.89 Å", "log10_prefactor": 13.2}, {"step": "hfac* → CF2C(O)CHC(CF3)O* + F*", "rev-vdW-DF2": [-1.74, 0.4, 9.0, 9.8, 10.4], "r²SCAN+rVV10": [-1.78, 0.28, 10.4, 10.9, 11.3], "optB88-vdW": [-1.8, 0.46, 8.4, 9.3, 10.0], "RPBE": [-1.77, 0.38, 9.3, 10.0, 10.6], "bonds_at_the_saddle": "C–F 1.66 Å", "log10_prefactor": 13.3}, {"step": "hfac* → CF3C(O)CC(CF3)O* + H*", "rev-vdW-DF2": [0.95, 2.13, -8.1, -4.3, -1.7], "r²SCAN+rVV10": [0.96, 2.1, -7.8, -4.1, -1.5], "optB88-vdW": [0.93, 2.2, -8.9, -5.0, -2.3], "RPBE": [0.8, 2.04, -7.2, -3.6, -1.1], "bonds_at_the_saddle": "C–H 1.75 Å", "log10_prefactor": 14.4}]}, "the_precursor_alone": {"about": "One dose and purge of the precursor on the clean face at 400 °C, in rev-vdW-DF2's simulation.", "gases_given_off_less_taken_up_per_nm2": {"Cu(hfac)2(g)": -1.6, "CF2CCHCCF(g)": 0.08, "H2(g)": 0.0071}, "left_on_each_nm2": {"F*": 7.8, "O*": 2.7, "Al(hfac)*": 2.0, "Al*": 1.6, "CCCHCC*": 1.2, "Cu*": 0.079}, "one_of_its_routes": "3 CuAl2(s) + Cu(hfac)2(g) → 4 CuAl(s) + 2 Al(hfac)*", "steps": [{"step": "Cu(hfac)2(g) → Cu(hfac)2*", "values": "as above"}, {"step": "Cu(hfac)2* → Cu(hfac)* + hfac*, with no saddle by assumption", "values": "as above"}, {"step": "Cu(hfac)* → Cu* + hfac*", "values": "as above"}, {"step": "Cu* → Cu(s)", "values": "as above"}, {"step": "CuAl2(s) → CuAl(s) + Al*", "times": "3", "reaction_energy_eV": {"rev-vdW-DF2": 0.12, "r²SCAN+rVV10": 0.16, "optB88-vdW": 0.06, "RPBE": 0.08}}, {"step": "Al* + hfac* → Al(hfac)*", "times": "2", "values": "as above"}, {"step": "Cu(s) + Al* → CuAl(s)", "reaction_energy_eV": {"rev-vdW-DF2": -0.51, "r²SCAN+rVV10": -0.64, "optB88-vdW": -0.46, "RPBE": -0.46}}]}, "by_thermodynamics": {"about": "Each reactant's most favourable overall reaction by itself or with the film, whatever its rate, among the calculated solids and this network's gases, by rev-vdW-DF2's free energy at 300 °C.", "Cu(hfac)2": {"reaction": "21 CuAl2(s) + Cu(hfac)2(g) → 4/3 Al2O3(s) + 10/3 Al4C3(s) + 4 AlF3(s) + 22 CuAl(s) + H2(g)", "electronic energy, and free energy at 200, 300 and 400 °C with each gas at 1 bar, in eV": {"rev-vdW-DF2": [-52.07, -50.04, -49.5, -48.96], "r²SCAN+rVV10": [-57.48, -55.45, -54.91, -54.37], "optB88-vdW": [-56.62, -54.59, -54.05, -53.5], "RPBE": [-42.8, -40.77, -40.23, -39.68]}, "agreement": "The functionals agree on the sign at 300 °C, where they differ by up to 14.68 eV, or 30% of its mean size."}, "AlCl3": {"reaction": "AlCl3(g) → 1/2 [AlCl3]2(g)", "electronic energy, and free energy at 200, 300 and 400 °C with each gas at 1 bar, in eV": {"rev-vdW-DF2": [-0.63, -0.22, -0.14, -0.06], "r²SCAN+rVV10": [-0.72, -0.3, -0.23, -0.15], "optB88-vdW": [-0.65, -0.24, -0.16, -0.08], "RPBE": [-0.46, -0.05, 0.03, 0.11]}, "agreement": "The functionals disagree on the sign at 300 °C, where they differ by up to 0.26 eV, or 186% of its mean size."}, "H2": "none"}, "decomposition_in_the_gas": {"method": "Single points in Gaussian bases in our DFT code, on PBE0-D3(BJ) structures, for the single steps that a search with the learned potential OrbMol-v2 found likeliest. Saddles have transition-state theory's rates, and bonds that break without one a ceiling, from rejoining at every collision. The rates are for 10 Pa of the vapour in 100 Pa of N2, and are forward ones alone, so less is lost where the products rejoin. Surfaces, chains and routes of several steps aren't counted, and can be far faster. Against 5 measured rates of silanes' and aluminium alkyls' eliminations at high pressure, the rates were off by a mean factor of 18.1 in ωB97M-V, 19.8 in PBE0-D3(BJ) and 86.0 in r²SCAN-D4. As free-energy barriers, in ωB97M-V, 8 differences between them of over 0.2 eV (0.68 on average) were 29% off, and 100% had the right sign. So ωB97M-V missed our pass mark (tenfold, with differences under 50% off and 85% right in sign). No transition metal's rate was checked, nor the slowing at low pressure. These rates aren't in the simulation.", "Cu(hfac)2": {"fastest_at_400_°C": "Cu(hfac)2 → Cu(hfac) + hfac", "log10 of a ceiling on the calculated channels' forward rate per second at 200, 300 and 400 °C": {"ωB97M-V": [-12.0, -6.1, -2.0], "PBE0-D3(BJ)": [-12.3, -6.5, -2.4], "r²SCAN-D4": [-9.9, -5.6, -2.3], "ωB97M(2)": [-8.6, -3.4, 0.3]}}, "AlCl3": {"fastest_at_400_°C": "AlCl3 → AlCl2 + Cl", "log10 of a ceiling on the calculated channels' forward rate per second at 200, 300 and 400 °C": {"ωB97M-V": [-40.4, -30.4, -24.0], "PBE0-D3(BJ)": [-38.6, -28.8, -22.6], "r²SCAN-D4": [-38.8, -29.1, -22.9], "ωB97M(2)": [-39.3, -29.6, -23.4], "CCSD(T)": [-39.3, -29.6, -23.4]}, "notes_on_the_results": {"doubts": ["The splitting of Al2Cl6 isn't counted as decomposition. In ωB97M-V, 0.134% of the formula units in 10 Pa are single AlCl3 at 100 °C, and 99.8% at 400 °C. The total lacks their reactions with each other, and the oligomers' own channels."]}}, "H2": {"fastest_at_400_°C": "H2 → 2 H", "log10 of a ceiling on the calculated channels' forward rate per second at 200, 300 and 400 °C": {"ωB97M-V": [-39.8, -31.6, -25.8], "PBE0-D3(BJ)": [-38.0, -30.1, -24.5], "r²SCAN-D4": [-39.4, -31.3, -25.6], "ωB97M(2)": [-39.8, -31.6, -25.8], "CCSD(T)": [-40.2, -31.9, -26.1]}}}}, "simulated_growth": {"about": "Simulated every 25 °C. Growth is the metal's atoms a nm² in the last cycle, and counts from 0.15. It's unlimited, as in chemical vapour deposition, if it's over 30 or if a dose of the precursor by itself still deposits over a quarter as much after 200 to 1,900 s of it, on the shared steps, which lack any traps or routes that this cycle's add. That deposit may then still be changing, by tenfold or more. What one reactant deposits otherwise is named at about that share, and etching is a net loss of the metal. Such rates assume an endless supply of gas. Self-limited growth needn't be saturated, since the cycle may clear the residues that stop a reactant by itself. A window is where growth is self-limited, the metal's share of the deposit is within 9 at.% of the film's, the precursor doesn't go on depositing with its residues, and no foreign solid is named. One is named only if it's favoured at the end of every dose (in unlimited growth, of the precursor's), among the elements and the incomplete set of compounds, nearly all binary, that were calculated. The face also has to hold over one atom a nm² of each of its foreign elements, even if only in whole ligands, so a solid may be favoured within a window too. Of several, the one that gains most for each of its atoms is named, though another may be more stable. All four functionals put every checked deposition from a halide, a carbonyl or RuO4 too far uphill, by about half of its enthalpy's mean size, so a lack of growth, or etching, may be false even where they agree.", "doubt": "As the precursor lands, a ligand already lets go of much of its hold on the metal, so its binding includes that, and its first barriers aren't those of the whole molecule. Whether a search finds such a form is partly chance, and can make similar precursors' binding differ by over 2 eV. The precursor's carbon has no sink in the model's main runs, so any that stays shuts the face, and limits the growth by assumption. A lack of deposition by the precursor alone, or a window's upper end, is therefore no sign that it's stable. In the other limit, if its carbon can also become graphite with no barrier, which may be too easy, the precursor alone still stops up to 650 °C in rev-vdW-DF2. Other residues, or fragments that don't reach bare C, can still shut the face, so that is no sign of stability either. Near or below the simulated amounts of Cu*, F* and O*, DFT's layers rebuild the face or react, so their saturation is unsure, and a real face may go on reacting.", "rev-vdW-DF2": {"outcomes": {"50 to 100 °C": "no growth of CuAl2, with solid Al2O3 favoured", "125 to 175 °C": "no growth of CuAl2, with solid C favoured", "200 to 325 °C": "no growth of CuAl2, with solid Al2O3 favoured", "350 to 525 °C": "no growth of CuAl2", "550 to 600 °C": "etching", "625 to 650 °C": "etching; a dose converts or removes nearly all of the main solid within reach, so the amounts may depend on that assumed depth"}, "°C": [100, 150, 200, 250, 300, 350, 400], "Cu in a cycle": [0, 0, 0, 0, -0.014, 0, 0.011], "Al in a cycle": [0, 0, 0, -0.0087, -0.033, 0, 0], "Cu from the precursor alone, with no sink for its carbon": [0, 0, 0, 0, 0, 0, 0], "Cu from the precursor alone, if its residues can form solids, and its carbon graphite, with no barrier": [0, 0, 0, 0, 0, 0, 0], "still_changing_in_the_last_cycle": "125, 300 to 350 and 425 to 450 °C", "earlier_cycles_that_did_grow_where_the_last_doesn't,_if_ten_or_more": {"125 °C": 13, "150 °C": 10}, "C left in broken ligands by its first dose": [7.4, 5.6, 5.5, 5.5, 5.6, 5.9, 6.3], "at_400_°C_where_the_cycles_give_no_growth": {"left_on_each_nm2": {"O*": 9.5, "Cu*": 7.0, "F*": 5.9, "Cl*": 5.1}, "most_limiting_step": "The face is still slowly filling with O, of which the doses remove less than they bring."}}, "r²SCAN+rVV10": {"outcomes": {"50 to 150 °C": "no growth of CuAl2, with solid Al2O3 favoured", "175 to 225 °C": "no growth of CuAl2, with solid C favoured", "250 to 550 °C": "no growth of CuAl2, with solid Al2O3 favoured", "575 to 650 °C": "no growth of CuAl2"}, "°C": [100, 150, 200, 250, 300, 350, 400], "Cu in a cycle": [0, 0, 0, 0, 0, 0, 0], "Al in a cycle": [0, 0, 0, 0, 0, 0, 0], "Cu from the precursor alone, with no sink for its carbon": [0, 0, 0, 0, 0, 0, 0], "Cu from the precursor alone, if its residues can form solids, and its carbon graphite, with no barrier": [0, 0, 0, 0, 0, 0, 0], "still_changing_in_the_last_cycle": "500 to 525 °C", "earlier_cycles_that_did_grow_where_the_last_doesn't,_if_ten_or_more": {"175 °C": 11, "200 °C": 10}, "C left in broken ligands by its first dose": [5.6, 5.3, 5.5, 5.6, 5.8, 6.2, 6.4], "at_400_°C_where_the_cycles_give_no_growth": {"left_on_each_nm2": {"F*": 10, "O*": 4.6, "Cl*": 3.9, "Cu*": 1.1}, "most_limiting_step": "The face is still slowly filling with O, of which the doses remove less than they bring."}}, "optB88-vdW": {"outcomes": {"50 to 75 °C": "no growth of CuAl2, with solid Al2O3 favoured", "100 to 175 °C": "no growth of CuAl2, with solid C favoured", "200 to 250 °C": "no growth of CuAl2, with solid Al2O3 favoured", "275 to 300 °C": "no growth of CuAl2, with solid AlF3 favoured", "325 to 525 °C": "no growth of CuAl2", "550 to 575 °C": "etching", "600 to 650 °C": "etching; a dose converts or removes nearly all of the main solid within reach, so the amounts may depend on that assumed depth"}, "°C": [100, 150, 200, 250, 300, 350, 400], "Cu in a cycle": [0, 0, 0, -0.0095, 0, 0, 0], "Al in a cycle": [-0.015, -0.0077, 0, -0.031, -0.098, 0, 0], "Cu from the precursor alone, with no sink for its carbon": [0, 0, 0, 0, 0, 0, 0], "Cu from the precursor alone, if its residues can form solids, and its carbon graphite, with no barrier": [0, 0, 0, 0, 0, 0, 0], "still_changing_in_the_last_cycle": "100, 250 to 300 and 500 to 525 °C", "C left in broken ligands by its first dose": [6.2, 5.4, 5.5, 5.6, 5.8, 6.2, 6.4], "at_400_°C_where_the_cycles_give_no_growth": {"left_on_each_nm2": {"F*": 10, "Cu*": 9.1, "Cl*": 7.5, "O*": 4.6}, "most_limiting_step": "The face is still slowly filling with O, of which the doses remove less than they bring."}}, "RPBE": {"outcomes": {"50 to 200 °C": "no growth of CuAl2, with solid C favoured", "225 to 300 °C": "no growth of CuAl2, with solid AlF3 favoured", "325 to 400 °C": "no growth of CuAl2", "425 to 450 °C": "etching", "475 to 650 °C": "etching; a dose converts or removes nearly all of the main solid within reach, so the amounts may depend on that assumed depth"}, "°C": [100, 150, 200, 250, 300, 350, 400], "Cu in a cycle": [0, 0, -0.017, 0, 0, 0, -0.025], "Al in a cycle": [0, -0.018, -0.035, -0.03, -0.074, 0, -0.049], "Cu from the precursor alone, with no sink for its carbon": [0, 0, 0, 0, 0, 0, 0], "Cu from the precursor alone, if its residues can form solids, and its carbon graphite, with no barrier": [0, 0, 0, 0, 0, 0, 0], "still_changing_in_the_last_cycle": "200 to 250 and 400 °C", "where_the_film_loses_almost_only_Al,_which_can't_last": "125, 175 and 275 to 300 °C", "C left in broken ligands by its first dose": [7.3, 5.4, 4.9, 4.9, 5.0, 5.4, 5.8], "at_400_°C_where_the_cycles_give_no_growth": {"left_on_each_nm2": {"Cu*": 11, "O*": 9.3, "Cl*": 3.9, "F*": 1.8}}}, "rev-vdW-DF2, if every adsorbate crowds every other": {"50 °C": "no growth of CuAl2, with solid Al2O3 favoured", "75 to 350 °C": "no growth of CuAl2, with solid C favoured", "375 to 625 °C": "no growth of CuAl2, with solid Al2O3 favoured", "650 °C": "self-limited growth, off the film's composition"}, "rev-vdW-DF2, if a metal atom can join or leave the film with one halogen, as at a kink": {"50 to 100 °C": "no growth of CuAl2, with solid Al2O3 favoured", "125 to 175 °C": "no growth of CuAl2, with solid C favoured", "200 to 325 °C": "no growth of CuAl2, with solid Al2O3 favoured", "350 to 525 °C": "no growth of CuAl2", "550 to 600 °C": "etching", "625 to 650 °C": "etching; a dose converts or removes nearly all of the main solid within reach, so the amounts may depend on that assumed depth"}}, "one_simulated_cycle": {"about": "Cycle 100 of rev-vdW-DF2's simulation at 400 °C, on each nm². Only the largest amounts are given.", "doses": [{"dose": "Cu(hfac)2", "gases_given_off_less_taken_up": {"Cu(hfac)2(g)": -0.011}, "left_after_its_purge": {"O*": 9.5, "Cu*": 7.0, "F*": 6.0, "Cl*": 5.1}, "change_in_solids": {}}, {"dose": "AlCl3", "gases_given_off_less_taken_up": {"AlCl(g)": 0.94, "AlCl3(g)": -0.93, "[AlCl3]2(g)": -0.011}, "left_after_its_purge": {"O*": 9.5, "Cu*": 7.0, "Cl*": 7.0, "F*": 6.0}, "change_in_solids": {}}, {"dose": "H2", "gases_given_off_less_taken_up": {"HCl(g)": 1.9, "H2(g)": -1.1, "HF(g)": 0.16, "C2H2(g)": 0.035, "CH3CCH(g)": 0.0093}, "left_after_its_purge": {"O*": 9.5, "Cu*": 7.0, "F*": 5.9, "Cl*": 5.1}, "change_in_solids": {}}], "atoms_still_piling_up_in_each_cycle": {"O": 0.044}}, "simulated_window_up_to_400_°C": {"rev-vdW-DF2": "none", "r²SCAN+rVV10": "none", "optB88-vdW": "none", "RPBE": "none", "agreement": "No functional has one.", "rev-vdW-DF2, if every adsorbate crowds every other": "none", "rev-vdW-DF2, if a metal atom can join or leave the film with one halogen, as at a kink": "none"}}